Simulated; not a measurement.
{"formula": "W2MoTe4Se2", "space_group": "P3m1", "property": "orbital make-up of the electronic states", "method": {"name": "r²SCAN+rVV10, with Löwdin's projections of the states", "program": "our DFT code", "known_error": "In our tests on 61 crystals, our DFT code and VASP agreed within 0.05 eV on a centre and 1 point on a share nine times in ten, but another choice of orbitals often changes a share by 10 to 60% of itself, and typically moves a centre by 0.1 eV, or by 0.3 for an early metal's d and 0.7 for a metal's p."}, "notes": ["Our DFT code projects the states on free atoms' orbitals, made orthogonal by Löwdin's method, and our own script averages over energy, so counts and shares are approximate.", "A shell's centre is the mean energy of the middle 80% of its filled states, over all its element's atoms, and its marks are the means around their 10% and 90% points. Its count includes its share of the bonds, so a formally empty shell has one too.", "Energies are from the valence-band top, and states are counted down to −17 eV. A shell may have gaps between its marks, so its centre is a mean and needn't be a level. Weight in a distant band can pull a mark far out, and the centre too.", "The shares of the highest filled and the lowest empty state are means over any states that are degenerate with them. Those within 0.3 eV can differ, since a flatter band nearby can outweigh that state.", "The rest of the states lies in shells that aren't named, such as most elements' outer s, or in no orbital, as between the atoms. Most metals' empty p shells aren't projected on, so their neighbours' counts and shares take in part of that weight.", "These states are calculated without spin–orbit coupling, which would split Se 4p, Te 5p and W 5d, and could mix or swap the make-up of the band edges.", "The remaining notes are on the crystal's structure and ground state.", "The ground state's two gaps alone don't show whether spin–orbit coupling has inverted the bands.", "With spin–orbit coupling a gap in r²SCAN+rVV10 is usually too narrow, unless the bands are inverted, so it needn't be nearer the real one than the gap without."], "caution": "The crystal's structure or ground state is in some doubt; see the notes after the results.", "values": {"filled_shells": {"W 5d": {"electrons_per_atom": 5.1, "centre_eV": -2.89, "lower_mark_eV": -7.3, "upper_mark_eV": -0.7}, "Mo 4d": {"electrons_per_atom": 5.5, "centre_eV": -2.36, "lower_mark_eV": -6.3, "upper_mark_eV": -0.5}, "Te 5s": {"electrons_per_atom": 1.8, "centre_eV": -11.38, "lower_mark_eV": -12.8, "upper_mark_eV": -6.5}, "Te 5p": {"electrons_per_atom": 4.1, "centre_eV": -3.23, "lower_mark_eV": -5.7, "upper_mark_eV": -0.9}, "Se 4p": {"electrons_per_atom": 4.3, "centre_eV": -3.97, "lower_mark_eV": -6.2, "upper_mark_eV": -1.9}}, "shares_within_0.3_eV_of_the_valence_band_top_percent": {"W 5d": 43, "Mo 4d": 27, "Te 5p": 22, "Se 4p": 2, "Te 5s": 1, "the rest": 5}, "shares_within_0.3_eV_of_the_conduction_band_bottom_percent": {"W 5d": 85, "Se 4p": 6, "the rest": 9}, "shares_of_the_highest_filled_state_percent": {"W 5d": 68, "Te 5p": 16, "Mo 4d": 12, "the rest": 4}, "shares_of_the_lowest_empty_state_percent": {"W 5d": 85, "Se 4p": 4, "the rest": 11}}, "structure": {"cell": {"a": 3.451, "c": 21.481}, "sites": [["W", "1a", 0, 0, 0], ["W", "1b", "1/3", "2/3", 0.3173], ["Mo", "1a", 0, 0, 0.652], ["Te", "1a", 0, 0, 0.2319], ["Te", "1a", 0, 0, 0.4027], ["Te", "1b", "1/3", "2/3", 0.5668], ["Te", "1b", "1/3", "2/3", 0.7371], ["Se", "1b", "1/3", "2/3", 0.0752], ["Se", "1b", "1/3", "2/3", 0.9248]], "relaxed_in": "r²SCAN+rVV10", "starting_structure": "a calculated one from the Alexandria database"}, "ground_state": {"method": "r²SCAN+rVV10", "program": "our DFT code", "energy_above_hull_meV_per_atom": 51, "magnetic_order": "none"}, "notes_on_the_results": {"notes": ["The remaining notes are on the crystal's structure and ground state.", "In r²SCAN+rVV10, a gap as narrow as this crystal's is often half the real one, or less."]}, "run_times": {"this_property": ["Our DFT code, r²SCAN+rVV10 single point with density of states (9 atoms, 300 k-points, 1,083-point k-mesh for the density of states): 25 s on 16 vCPUs (AMD EPYC)."]}}